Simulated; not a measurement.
{"formula": "CsRbMoS4", "space_group": "P2_1/m", "property": "orbital make-up of the electronic states", "method": {"name": "r²SCAN+rVV10, with Löwdin's projections of the states", "program": "our DFT code", "known_error": "In our tests on 61 crystals, our DFT code and VASP agreed within 0.05 eV on a centre and 1 point on a share nine times in ten, but another choice of orbitals often changes a share by 10 to 60% of itself, and typically moves a centre by 0.1 eV, or by 0.3 for an early metal's d and 0.7 for a metal's p."}, "notes": ["Our DFT code projects the states on free atoms' orbitals, made orthogonal by Löwdin's method, and our own script averages over energy, so counts and shares are approximate.", "A shell's centre is the mean energy of the middle 80% of its filled states, over all its element's atoms, and its marks are the means around their 10% and 90% points. Its count includes its share of the bonds, so a formally empty shell has one too.", "Energies are from the valence-band top, and states are counted down to −17 eV. A shell may have gaps between its marks, so its centre is a mean and needn't be a level. Weight in a distant band can pull a mark far out, and the centre too.", "The shares of the highest filled and the lowest empty state are means over any states that are degenerate with them. Those within 0.3 eV can differ, since a flatter band nearby can outweigh that state.", "The rest of the states lies in shells that aren't named, such as most elements' outer s, or in no orbital, as between the atoms. Most metals' empty p shells aren't projected on, so their neighbours' counts and shares take in part of that weight.", "The empty d shell of Cs isn't projected on, so the other atoms' shares take in part of that weight.", "These states are calculated without spin–orbit coupling, which would split Cs 5p and Rb 4p.", "The remaining notes are on the crystal's structure and ground state.", "The gap in r²SCAN+rVV10 is typically 20 to 30% too narrow, by our tests."], "values": {"filled_shells": {"Cs 5p": {"electrons_per_atom": 6.0, "centre_eV": -7.26, "lower_mark_eV": -7.4, "upper_mark_eV": -7.1}, "Rb 4p": {"electrons_per_atom": 6.0, "centre_eV": -9.74, "lower_mark_eV": -9.9, "upper_mark_eV": -9.6}, "Mo 4d": {"electrons_per_atom": 4.9, "centre_eV": null, "lower_mark_eV": null, "upper_mark_eV": -2.5}, "S 3p": {"electrons_per_atom": 4.6, "centre_eV": -1.65, "lower_mark_eV": -3.0, "upper_mark_eV": -0.3}}, "shares_within_0.3_eV_of_the_valence_band_top_percent": {"S 3p": 98, "the rest": 2}, "shares_within_0.3_eV_of_the_conduction_band_bottom_percent": {"Mo 4d": 51, "S 3p": 41, "the rest": 9}, "shares_of_the_highest_filled_state_percent": {"S 3p": 99, "the rest": 1}, "shares_of_the_lowest_empty_state_percent": {"Mo 4d": 52, "S 3p": 37, "the rest": 11}}, "structure": {"cell": {"a": 6.658, "b": 7.036, "c": 9.823, "beta": 108.25}, "sites": [["Cs", "2e", 0.2714, 0.25, 0.3877], ["Rb", "2e", 0.6922, 0.25, 0.9885], ["Mo", "2e", 0.1141, 0.25, 0.7722], ["S", "2e", 0.1952, 0.25, 0.0081], ["S", "2e", 0.7706, 0.25, 0.6732], ["S", "4f", 0.2496, -0.0013, 0.7047]], "relaxed_in": "r²SCAN+rVV10", "starting_structure": "a calculated one from the Alexandria database"}, "ground_state": {"method": "r²SCAN+rVV10", "program": "our DFT code", "energy_above_hull_meV_per_atom": 5, "magnetic_order": "none"}, "notes_on_the_results": {"notes": ["Part of Mo 4d lies far down, among the s bands, which pull its lower mark down to −7.6 eV, and can pull its centre too, which comes out at −2.92 eV, so neither is given as a value.", "The highest energy at which Cs 5p holds most of the states is −7.13 eV, and the next band begins 3.80 eV above that. The highest energy at which Rb 4p holds most of the states is −9.53 eV, and the next band begins 2.10 eV above that."]}, "run_times": {"this_property": ["Our DFT code, r²SCAN+rVV10 single point with density of states (14 atoms, 48 k-points, 432-point k-mesh for the density of states): 20 s on 16 vCPUs (AMD EPYC)."]}}